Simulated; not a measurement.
{"formula": "In7AlP8", "space_group": "F-43m", "property": "vacancy", "of": {"defect": "In vacancy", "site": ["In", "4a", 0, 0, 0], "ends_as": "P on In's site beside a vacancy of P", "charge": 0}, "method": {"name": "r²SCAN+rVV10 supercell, relaxed in a fixed cell", "program": "dft", "known_error": "In 25 pure metals the vacancy's energy was 0.3 eV from the measured one on average and up to 1.1 eV off, and five vacancies other than O's in compounds with a gap were 0.2 to 1.1 eV too low; no alloy or metallic compound was checked, and of magnetic compounds only two oxides, whose O vacancies were 0.3 and 0.9 eV too high."}, "notes": ["Those differ slightly, which adds to the error of any difference between the runs, and can by itself fail a check.", "It is in a supercell of 64 atoms that repeats every 11.7 Å.", "In the compound the chemical potential of In is at most its element's, and wherever it is lower, the vacancy costs less by as much.", "Only the neutral defect was calculated, though in a crystal with a gap a charged one may cost less.", "An element's sites are numbered in the order in which the structure lists them.", "The remaining notes are on the crystal's structure and ground state.", "The gap in r²SCAN+rVV10 is typically 20 to 30% too narrow, by our tests."], "structure": {"cell": {"a": 11.663}, "sites": [["In", "4a", 0, 0, 0], ["In", "24g", 0.0006, 0.25, 0.25], ["Al", "4b", 0.5, 0.5, 0.5], ["P", "16e", 0.3806, 0.3806, 0.3806], ["P", "16e", 0.875, 0.875, 0.875]], "relaxed_in": "r²SCAN+rVV10", "starting_structure": "an ordered model of a disordered alloy, made by putting other elements into a structure from the Materials Project or the Crystallography Open Database and relaxing it with the learned potential PET-OMat"}, "values": {"formation_energy_with_its_atom_put_in_its_element_eV": 3.66, "the_same_with_no_atom_moved_eV": 5.07, "element_as": "fcc In (space group Fm-3m)", "change_of_net_moment_muB": null}, "ground_state": {"method": "r²SCAN+rVV10", "program": "dft", "energy_above_hull_meV_per_atom": 9, "magnetic_order": "none"}, "notes_on_the_results": {"notes": ["Of the sites that DFT relaxed, the cheapest is In1. The energy with no atom moved is rough, since it adds the gain by relaxing as found on the relaxation's coarser k-points.", "Relaxing moves the nearest atoms: 4 P by 0.25 to 2.51 Å inwards. One P atom moves into the empty site and leaves its own, so the defect is an antisite beside a vacancy of P. The distances that shorten by 0.4 Å or more, to under 3.6 Å, are 3 P–P from 4.12 to 2.26 Å and 2 In–In from 4.13 to 3.17 Å.", "It has no moment in this cell, where both spins share an odd number of electrons equally, though a lone vacancy would have at least one unpaired. The crystal's gap in r²SCAN+rVV10 is 1.35 eV, and the vacancy leaves 1.0 electrons in it, about 1.0 eV above the valence band. Its empty levels lie down to about 0.2 eV under the conduction band.", "The final run's finer k-points raised the vacancy's energy by 0.09 eV, which is included. A learned potential (PET-OMat) gave DFT its first guesses, and found no other low minimum by pushing the atoms around this vacancy. Seven further starting structures for DFT had a new bond between two of the vacancy's anions, or one anion moved into the empty site. One of the second kind gave the lowest form. Such a search can miss a still lower form. Also relaxed: In2 from a starting structure with an anion in the empty site, 0.23 eV higher (its largest move is P's 2.53 Å, its shortest new contact is P–P at 2.25 Å and its highest filled level lies about 1.0 eV above the valence band); In2 from a starting structure with an anion in the empty site, 0.60 eV higher (its largest move is P's 2.64 Å, its shortest new contact is P–P at 2.26 Å and its highest filled level lies about 1.0 eV above the valence band); In2 from its first guess, 1.01 eV higher (its largest move is P's 0.34 Å); In1 from its first guess, 1.02 eV higher; In2 from a starting structure with bonded anions, 1.91 eV higher. Part of that comparison is only on the relaxation's coarser k-points."]}, "run_times": {"this_property": ["The learned potential PET-OMat, relaxations of a supercell with a vacancy (63 atoms, 2 defect positions): 33 s on 16 vCPUs (AMD EPYC).", "r²SCAN+rVV10 relaxation in a fixed cell, 17 runs (63 atoms, 4 k-points): from 16 s (4 steps) to 2.3 min (spin-polarised, 8 steps) on 16 vCPUs, summing to 11 min.", "r²SCAN+rVV10 relaxation in a fixed cell, 4 runs (4 k-points): from 2.0 min (64 atoms, 6 steps) to 7.2 min (63 atoms, 10 steps) on 4 vCPUs (Intel Xeon), summing to 16 min.", "r²SCAN+rVV10 single point, 33 runs (63 atoms): from 15 s (4 k-points, spin-polarised) to 2.4 min (3×3×3 k-mesh) on 16 vCPUs, summing to 19 min.", "r²SCAN+rVV10 single point, 11 runs: from 7 s (16 atoms, 16 k-points) to 4.4 min (63 atoms, 4 k-points, spin-polarised) on 4 vCPUs, summing to 20 min.", "r²SCAN+rVV10 single point (63 atoms, 4 k-points, spin-polarised): 3.3 min on 16 vCPUs (AMD EPYC).", "Together these used 12 vCPU-hours.", "Its runs, timed or not, include those on the perfect crystal, but not any shared ones behind its element's energy."]}}